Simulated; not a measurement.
{"material": "Mo(110) on Ta₂B(101) (CuAl₂ structure)", "family": "metal films on borides", "design": {"metal": "Mo(110)", "substrate": "Ta2B(101)"}, "interface": "Mo(110) on Ta₂B(101) (CuAl₂ structure)", "metal_structure": "bcc", "model": "A clean film on a clean face, at 0 K. It is strained to a common cell with at least six of its atoms to a layer, and never to a smaller one or a multiple of that, even where the two lattices match, so it usually meets the face at many different sites. The work of adhesion is the work to part them, or twice the metal's surface energy if that is less. The contact angle follows from it by the Young–Dupré equation.", "method": "r²SCAN+rVV10 with PAW at 450 eV, in the DFT code. The learned potential PET-MAD searched for the face's reconstruction and the film's placing, and DFT relaxed the lowest that it found, with the ceramic's lower half held and the film's outer layers rigid. There is no dipole correction. Each material's crystal and surface energy, and an insulator's band edges, were calculated once beforehand, and aren't among this design's timed runs.", "check_against_measurements": {"summary": "The work of adhesion was compared with published wetting, mostly read at second hand (Samsonov 1973, Passerone 2006 and 2007, and others). Nearly all is of liquid drops, whose works were divided by 0.78, the median ratio of the liquids' measured tensions to the calculated surface energies. On 18 pairs, changes were 1.21 J/m² off, against 1.36 for predicting none. All 18 were calculated to wet fully, though 13 were measured at over 90°, perhaps on oxidised faces. Each value is then twice the metal's surface energy, whatever the substrate. With one disputed pair, Cu on TiB₂, the method is no better than predicting no change. The height is unchecked. Those pairs are all on TiB₂, ZrB₂ and HfB₂, so the other borides are unchecked, as are films of Sb, Bi and compounds.", "properties": {"work of adhesion": {"bar": "missed, with an error in a change of 1.21 J/m² where at most 0.45 was allowed, and 55% of signs right where 80% were needed", "least_change_taken_as_resolved": "1.3 J/m²"}}}, "work_of_adhesion_J_per_m2": 4.95, "work_to_part_J_per_m2": 4.95, "work_to_part_before_sides_relax_J_per_m2": 5.87, "work_to_part_by_PET_MAD_J_per_m2": 4.34, "given_back_as_sides_relax_J_per_m2": {"film": 0.55, "ceramic": 0.37}, "contact_angle_degrees": 62, "metal_surface_energy_J_per_m2": 3.37, "ceramic_surface_energy_mean_of_both_faces_J_per_m2": 3.65, "first_layer_above_highest_ceramic_atom_angstrom": 1.94, "first_layer_to_nearest_ceramic_atom": {"Mo–Ta": {"least_angstrom": 2.43, "mean_angstrom": 2.64, "film_atoms": 6, "film_atoms_near_the_least": 5, "near_means_within_angstrom": 0.35}, "Mo–B": {"least_angstrom": 2.42, "mean_angstrom": 2.83, "film_atoms": 6, "film_atoms_near_the_least": 4, "near_means_within_angstrom": 0.35}}, "in_the_top_angstrom_of_a_cell_of_the_bare_face": "2 Ta and 1 B", "area_angstrom2": 43.6, "film_principal_strains": [0.0607, -0.0204], "angle_as_laid_between_film_shortest_in_plane_bond_and_face_shortest_repeat_degrees": 16.5, "k_mesh": [5, 4, 1], "crystals": ["Ta₂B is indexed in I4/mcm, with a = 5.775 Å, c = 4.853 Å, as DFT relaxed it. It started from the Crystallography Open Database's entry 1511330, which PET-MAD relaxed first."], "structure_relaxed_by_PET_MAD": {"cell_angstrom": [[3.511, 4.586, 0.0], [-5.989, 4.586, 0.0], [0.0, 0.0, 29.413]], "elements": ["Ta", "Ta", "B", "B", "Ta", "Ta", "Ta", "Ta", "B", "B", "Ta", "Ta", "Ta", "Ta", "B", "B", "Ta", "Ta", "Ta", "Ta", "B", "B", "Ta", "Ta", "Ta", "Ta", "B", "B", "Ta", "Ta", "Ta", "Ta", "B", "B", "Ta", "Ta", "Mo", "Mo", "Mo", "Mo", "Mo", "Mo", "Mo", "Mo", "Mo", "Mo", "Mo", "Mo", "Mo", "Mo", "Mo", "Mo", "Mo", "Mo", "Mo", "Mo", "Mo", "Mo", "Mo", "Mo"], "positions_angstrom": [[2.738, 3.954, 5.5], [-2.012, 3.954, 5.5], [0.295, 3.438, 5.976], [-4.455, 3.438, 5.976], [-4.429, 5.758, 6.018], [0.321, 5.758, 6.018], [-2.055, 6.34, 7.234], [-0.816, 1.755, 7.234], [-0.68, 4.171, 7.446], [-5.43, 4.171, 7.446], [1.626, 3.683, 7.908], [-3.124, 3.683, 7.908], [-4.492, 5.802, 9.08], [0.258, 5.802, 9.08], [-2.155, 5.293, 9.565], [-0.916, 0.708, 9.565], [-2.101, 7.669, 9.727], [-0.862, 3.084, 9.727], [1.494, 3.628, 11.016], [-3.275, 3.638, 11.006], [-3.18, 6.039, 11.12], [1.573, 6.031, 11.098], [0.38, 0.966, 11.646], [-0.875, 5.56, 11.625], [-2.229, 7.678, 12.852], [-1.0, 3.105, 12.749], [1.293, 2.63, 13.34], [0.092, 7.154, 13.249], [-3.352, 5.025, 13.469], [1.441, 5.05, 13.426], [0.249, 1.075, 14.842], [-0.948, 5.54, 14.794], [0.252, 3.419, 14.708], [-0.988, 8.028, 15.03], [-3.332, 7.489, 15.292], [-2.168, 2.803, 15.198], [-1.023, 6.626, 17.226], [0.7, 8.95, 17.182], [-1.92, 9.428, 17.368], [-4.446, 10.207, 17.189], [-3.726, 7.196, 17.679], [-2.645, 12.601, 17.12], [-0.654, 4.961, 19.435], [1.128, 7.262, 19.4], [-1.44, 8.018, 19.502], [-4.104, 8.822, 19.532], [0.299, 10.247, 19.549], [-2.379, 11.056, 19.502], [-1.073, 6.483, 21.69], [0.682, 8.776, 21.69], [-1.899, 9.54, 21.69], [-4.481, 10.304, 21.69], [-3.655, 7.247, 21.69], [-2.726, 12.597, 21.69], [-0.66, 4.955, 23.913], [1.095, 7.247, 23.913], [-1.486, 8.012, 23.913], [-4.068, 8.776, 23.913], [0.269, 10.304, 23.913], [-2.312, 11.069, 23.913]]}, "structure_relaxed_by_DFT": {"cell_angstrom": [[3.511, 4.586, 0.0], [-5.989, 4.586, 0.0], [0.0, 0.0, 29.413]], "elements": ["Ta", "Ta", "B", "B", "Ta", "Ta", "Ta", "Ta", "B", "B", "Ta", "Ta", "Ta", "Ta", "B", "B", "Ta", "Ta", "Ta", "Ta", "B", "B", "Ta", "Ta", "Ta", "Ta", "B", "B", "Ta", "Ta", "Ta", "Ta", "B", "B", "Ta", "Ta", "Mo", "Mo", "Mo", "Mo", "Mo", "Mo", "Mo", "Mo", "Mo", "Mo", "Mo", "Mo", "Mo", "Mo", "Mo", "Mo", "Mo", "Mo", "Mo", "Mo", "Mo", "Mo", "Mo", "Mo"], "positions_angstrom": [[2.738, 3.954, 5.5], [-2.012, 3.954, 5.5], [0.295, 3.438, 5.976], [-4.455, 3.438, 5.976], [-4.429, 5.758, 6.018], [0.321, 5.758, 6.018], [-2.055, 6.34, 7.234], [-0.816, 1.755, 7.234], [-0.68, 4.171, 7.446], [-5.43, 4.171, 7.446], [1.626, 3.683, 7.908], [-3.124, 3.683, 7.908], [-4.492, 5.802, 9.08], [0.258, 5.802, 9.08], [-2.155, 5.293, 9.565], [-0.916, 0.708, 9.565], [-2.101, 7.669, 9.727], [-0.862, 3.084, 9.727], [1.493, 3.652, 11.0], [-3.276, 3.665, 10.978], [-3.22, 6.081, 11.178], [1.519, 6.071, 11.148], [0.351, 0.953, 11.62], [-0.898, 5.543, 11.593], [-2.161, 7.676, 12.861], [-0.96, 3.103, 12.734], [1.326, 2.588, 13.262], [0.188, 7.087, 13.088], [-3.339, 4.965, 13.471], [1.451, 5.024, 13.414], [0.273, 1.108, 14.815], [-0.944, 5.56, 14.726], [0.219, 3.439, 14.712], [-1.05, 8.122, 15.291], [-3.334, 7.499, 15.237], [-2.202, 2.779, 15.155], [-1.102, 6.574, 17.185], [0.583, 8.953, 17.068], [-2.038, 9.352, 17.319], [-4.521, 10.161, 17.126], [-3.855, 7.15, 17.586], [-2.75, 12.571, 17.083], [-0.765, 4.918, 19.383], [1.014, 7.221, 19.325], [-1.57, 7.97, 19.453], [-4.207, 8.782, 19.466], [0.174, 10.211, 19.479], [-2.48, 11.01, 19.431], [-1.186, 6.448, 21.606], [0.57, 8.74, 21.606], [-2.012, 9.505, 21.606], [-4.593, 10.269, 21.606], [-3.767, 7.212, 21.606], [-2.838, 12.562, 21.606], [-0.773, 4.919, 23.829], [0.983, 7.212, 23.829], [-1.599, 7.976, 23.829], [-4.18, 8.74, 23.829], [0.157, 10.269, 23.829], [-2.425, 11.033, 23.829]]}, "run_times": ["search of a film's placings with PET-MAD (60 atoms): 51 s on 16 vCPUs (AMD EPYC).", "r²SCAN+rVV10 relaxation of a slab, 5 runs (24 to 60 atoms): 54 to 266 s each on 16 vCPUs (AMD EPYC)."]}